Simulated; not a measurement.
{"material": "amorphous Ca₀.₈Ge₀.₂O₁.₂ on SiGe", "family": "amorphous insulators on silicon, germanium and other cubic channels", "design": {"channel": "SiGe", "host": "Ca", "guest": "Ge", "share": 0.2, "nitrogen": 0}, "what": "one cell of amorphous Ca₀.₈Ge₀.₂O₁.₂", "formula": "Ca40Ge10O60", "method": "Quenched from the melt with the learned potential PET-MAD, which also gave the vibrations, and relaxed with its cell in r²SCAN (our DFT code). The gap with vibrations is from one snapshot, so its difference from the gap at rest is noisy. A gap is at Γ. It passes over one filled level for every 20 anions, and up to as many empty ones that are spread over fewer than ten atoms. Our DFT code is version 0.2.0, and VASP is version 6.6.1, in our patched build r10. PET-MAD gives forces in two ways, as the gradient of its energy and by a quicker direct prediction, which needn't agree with it. This cell was quenched with the gradient, and the glasses in the method's own check against measurements with the direct forces. The optical permittivity is from r²SCAN in VASP.", "check_against_measurements": {"summary": "This method failed its check, against internal photoemission from one group on 12 channels and photoemission from seven groups on silicon. Between channels, a change in the insulator's conduction edge over the channel's valence edge was 0.68 eV off (root mean square), where 0.5 was allowed and predicting no change gives 0.70. A change of insulator was 0.69 eV off for electrons, against 0.64, and 0.87 for holes, against 0.92. Without silica, both were about twice as far off as predicting no change. Against internal photoemission, the conduction edges of insulators other than silica lay 0.5 eV too low on silicon, on average, and 0.5 eV too high on germanium. Barriers for holes were 0.7 eV too high on average, and Al₂O₃'s and HfO₂'s on silicon 0.9 to 2.3 eV too high. Nine of the alloy channels weren't compared, SiGe among them. The channel's gap, which the barrier for electrons subtracts, is unchecked, as are the density, the permittivity and the bonds.", "properties": {}}, "caveats": ["By our own rule, a cell is partly crystallised if its cations' strongest Bragg peak is over half a perfect crystal's. Glassy ones have 0.15 to 0.4 of it, and some lie between.", "The hybrid's gaps of these glasses can miss those of real films by about 2 eV either way. Silica's is 9.9 eV against a measured 8.9 (Afanas'ev and Stesmans, 2000)."], "quench_ps": 14.1, "partly_crystallised": false, "density_g_cm3": 3.202, "optical_permittivity_zz": 3.073, "gap_ev": {"r2scan": 3.196, "hse06": 4.209, "dielectric_dependent_pbe0": 5.597, "dielectric_dependent_pbe0_with_vibrations": 5.458}, "cations": {"Ca": {"anions_around": 5.275, "median_bond_angstrom": 2.344}, "Ge": {"anions_around": 4.0, "median_bond_angstrom": 1.765}}, "largest_force_left_ev_angstrom": 0.028, "structure_from_learned_potential": {"lattice_angstrom": [[11.968, 0.0, 0.0], [0.0, 11.968, 0.0], [0.0, 0.0, 11.968]], "sites_fractional": [["Ca", 0.4293, 0.8292, 0.7895], ["O", 0.8853, 0.7963, 0.4638], ["Ge", 0.1956, 0.165, 0.8273], ["Ca", 0.9539, 0.1362, 0.7088], ["O", 0.0358, 0.1402, 0.1762], ["O", 0.1432, 0.0844, 0.7149], ["O", 0.4188, 0.9607, 0.651], ["Ca", 0.7546, 0.8088, 0.6006], ["Ge", 0.1313, 0.4909, 0.6393], ["O", 0.1017, 0.592, 0.5313], ["Ge", 0.5759, 0.9828, 0.2751], ["O", 0.0862, 0.2546, 0.8649], ["O", 0.8354, 0.1825, 0.4018], ["O", 0.201, 0.8385, 0.6664], ["Ca", 0.2695, 0.6837, 0.5901], ["Ca", 0.0257, 0.8504, 0.5895], ["Ca", 0.1301, 0.9866, 0.2673], ["O", 0.394, 0.4618, 0.9669], ["Ca", 0.853, 0.2198, 0.2098], ["Ca", 0.3826, 0.7379, 0.2682], ["O", 0.4284, 0.2284, 0.0801], ["Ca", 0.1437, 0.9161, 0.8418], ["Ca", 0.726, 0.0916, 0.8984], ["O", 0.5073, 0.4188, 0.7285], ["Ca", 0.6613, 0.1416, 0.4886], ["O", 0.0728, 0.5044, 0.9626], ["O", 0.0861, 0.9966, 0.4595], ["O", 0.8748, 0.9563, 0.6884], ["O", 0.8475, 0.2099, 0.8317], ["Ca", 0.9467, 0.3823, 0.8716], ["Ca", 0.4609, 0.2949, 0.9008], ["O", 0.312, 0.1711, 0.5096], ["O", 0.5402, 0.9935, 0.1321], ["O", 0.769, 0.8564, 0.8953], ["Ca", 0.8397, 0.492, 0.65], ["Ca", 0.5809, 0.581, 0.5964], ["O", 0.5386, 0.6984, 0.8933], ["Ca", 0.0629, 0.7399, 0.1487], ["O", 0.5508, 0.1736, 0.6646], ["O", 0.545, 0.4571, 0.4518], ["O", 0.2031, 0.3865, 0.567], ["Ca", 0.9693, 0.1563, 0.9923], ["Ca", 0.726, 0.6404, 0.8595], ["O", 0.1064, 0.3119, 0.325], ["O", 0.57, 0.9817, 0.8237], ["Ca", 0.5, 0.8379, 0.5197], ["Ca", 0.513, 0.5929, 0.0487], ["Ca", 0.1307, 0.2181, 0.4906], ["Ca", 0.3841, 0.2049, 0.3489], ["O", 0.9765, 0.8896, 0.2245], ["Ca", 0.4193, 0.5603, 0.8015], ["O", 0.8616, 0.439, 0.435], ["O", 0.1665, 0.7706, 0.9697], ["Ca", 0.6923, 0.4611, 0.3157], ["Ca", 0.3676, 0.3885, 0.1379], ["Ca", 0.848, 0.9136, 0.0903], ["O", 0.0121, 0.4862, 0.7215], ["Ca", 0.2501, 0.006, 0.5807], ["O", 0.7986, 0.6146, 0.2615], ["O", 0.4403, 0.6984, 0.6554], ["O", 0.1855, 0.3368, 0.1085], ["O", 0.253, 0.1353, 0.2348], ["O", 0.9051, 0.6966, 0.0556], ["O", 0.5002, 0.556, 0.2407], ["O", 0.7922, 0.093, 0.0749], ["O", 0.3466, 0.6144, 0.413], ["O", 0.3507, 0.3948, 0.3289], ["O", 0.9669, 0.9801, 0.9102], ["O", 0.229, 0.5541, 0.7361], ["O", 0.2178, 0.0706, 0.9359], ["O", 0.2467, 0.8639, 0.1739], ["Ge", 0.7809, 0.6602, 0.1211], ["Ca", 0.0293, 0.46, 0.1316], ["O", 0.7426, 0.6413, 0.6765], ["Ge", 0.5442, 0.0297, 0.6871], ["Ca", 0.3502, 0.0599, 0.0751], ["Ca", 0.1823, 0.4826, 0.3824], ["O", 0.9143, 0.3312, 0.0632], ["O", 0.3755, 0.8885, 0.9652], ["Ge", 0.289, 0.8014, 0.044], ["Ge", 0.145, 0.234, 0.2063], ["O", 0.6956, 0.7821, 0.1314], ["O", 0.7417, 0.3054, 0.5766], ["O", 0.5466, 0.1155, 0.3338], ["O", 0.6332, 0.9704, 0.5822], ["O", 0.7792, 0.4561, 0.8273], ["O", 0.6306, 0.2464, 0.9361], ["O", 0.7029, 0.5628, 0.0452], ["Ca", 0.0809, 0.6411, 0.8495], ["Ca", 0.6748, 0.3121, 0.7545], ["O", 0.4963, 0.8721, 0.3323], ["O", 0.3064, 0.2558, 0.7987], ["Ge", 0.8603, 0.3001, 0.4892], ["O", 0.3606, 0.6865, 0.0946], ["Ca", 0.5855, 0.8639, 0.9877], ["O", 0.077, 0.5916, 0.2657], ["Ca", 0.6039, 0.182, 0.1208], ["Ca", 0.9453, 0.6201, 0.3954], ["Ca", 0.7104, 0.7715, 0.3334], ["Ca", 0.3869, 0.3007, 0.6295], ["O", 0.7173, 0.9612, 0.3126], ["O", 0.6298, 0.7217, 0.4843], ["O", 0.6957, 0.3257, 0.1965], ["O", 0.9837, 0.7846, 0.7795], ["Ca", 0.9015, 0.9688, 0.3791], ["Ge", 0.4399, 0.507, 0.3661], ["O", 0.9734, 0.2699, 0.5757], ["Ca", 0.2119, 0.4001, 0.9198], ["Ca", 0.7414, 0.3793, 0.0147], ["Ge", 0.891, 0.8901, 0.8212]]}, "structure_after_r2scan": {"lattice_angstrom": [[12.23, -0.092, -0.156], [-0.092, 11.726, -0.202], [-0.156, -0.202, 11.902]], "sites_fractional": [["Ca", 0.4289, 0.8336, 0.7916], ["O", 0.8823, 0.7954, 0.4634], ["Ge", 0.1948, 0.1675, 0.8269], ["Ca", 0.9581, 0.1421, 0.7059], ["O", 0.0387, 0.1379, 0.1706], ["O", 0.1407, 0.0803, 0.7145], ["O", 0.4179, 0.9574, 0.6453], ["Ca", 0.7543, 0.8079, 0.6009], ["Ge", 0.1288, 0.4911, 0.6396], ["O", 0.1006, 0.595, 0.5344], ["Ge", 0.5735, 0.9823, 0.2807], ["O", 0.0863, 0.257, 0.8614], ["O", 0.8383, 0.1778, 0.3986], ["O", 0.2001, 0.8379, 0.6685], ["Ca", 0.2703, 0.6818, 0.595], ["Ca", 0.026, 0.8475, 0.5888], ["Ca", 0.1292, 0.9866, 0.2659], ["O", 0.3965, 0.4592, 0.966], ["Ca", 0.8587, 0.2216, 0.2085], ["Ca", 0.3751, 0.7363, 0.2663], ["O", 0.4355, 0.2281, 0.0804], ["Ca", 0.145, 0.9167, 0.8428], ["Ca", 0.7284, 0.0906, 0.8918], ["O", 0.5105, 0.422, 0.7279], ["Ca", 0.6685, 0.1305, 0.4869], ["O", 0.0756, 0.5103, 0.9675], ["O", 0.0852, 0.9989, 0.4575], ["O", 0.879, 0.9588, 0.6872], ["O", 0.8516, 0.2083, 0.8323], ["Ca", 0.9483, 0.3854, 0.8732], ["Ca", 0.4624, 0.2892, 0.9016], ["O", 0.3062, 0.1707, 0.5085], ["O", 0.5405, 0.9924, 0.1366], ["O", 0.772, 0.8604, 0.8873], ["Ca", 0.841, 0.4958, 0.6518], ["Ca", 0.5794, 0.5751, 0.602], ["O", 0.5386, 0.7021, 0.8975], ["Ca", 0.0591, 0.7361, 0.1429], ["O", 0.5482, 0.1746, 0.6645], ["O", 0.5403, 0.4516, 0.4501], ["O", 0.2024, 0.3892, 0.5647], ["Ca", 0.9703, 0.1582, 0.9885], ["Ca", 0.7259, 0.6433, 0.8633], ["O", 0.1022, 0.3176, 0.3185], ["O", 0.5648, 0.9844, 0.8252], ["Ca", 0.4994, 0.8256, 0.519], ["Ca", 0.5127, 0.5963, 0.051], ["Ca", 0.1286, 0.2176, 0.4836], ["Ca", 0.3855, 0.2071, 0.3543], ["O", 0.976, 0.8885, 0.223], ["Ca", 0.4195, 0.5614, 0.8045], ["O", 0.8586, 0.4399, 0.4371], ["O", 0.1612, 0.7724, 0.9708], ["Ca", 0.6904, 0.4606, 0.322], ["Ca", 0.3686, 0.3892, 0.1372], ["Ca", 0.8552, 0.9103, 0.0805], ["O", 0.0133, 0.4856, 0.7212], ["Ca", 0.2487, 0.0057, 0.581], ["O", 0.7961, 0.614, 0.2613], ["O", 0.4407, 0.6944, 0.6583], ["O", 0.1891, 0.3356, 0.1049], ["O", 0.253, 0.1387, 0.2356], ["O", 0.8968, 0.6953, 0.0527], ["O", 0.4925, 0.5555, 0.2408], ["O", 0.7919, 0.0907, 0.0718], ["O", 0.3495, 0.6199, 0.4171], ["O", 0.3444, 0.3968, 0.3281], ["O", 0.973, 0.9746, 0.9152], ["O", 0.227, 0.5552, 0.7418], ["O", 0.2216, 0.0762, 0.936], ["O", 0.2474, 0.8637, 0.1761], ["Ge", 0.7781, 0.6599, 0.1219], ["Ca", 0.0385, 0.4566, 0.1341], ["O", 0.7396, 0.6421, 0.6803], ["Ge", 0.5416, 0.0286, 0.6859], ["Ca", 0.3498, 0.0608, 0.0776], ["Ca", 0.183, 0.4877, 0.3839], ["O", 0.9173, 0.3328, 0.0629], ["O", 0.3689, 0.8875, 0.966], ["Ge", 0.2854, 0.7995, 0.0439], ["Ge", 0.147, 0.235, 0.2024], ["O", 0.6988, 0.7861, 0.1318], ["O", 0.7485, 0.3015, 0.5782], ["O", 0.5432, 0.1175, 0.3411], ["O", 0.632, 0.9646, 0.5879], ["O", 0.7848, 0.4582, 0.8281], ["O", 0.6327, 0.2466, 0.9327], ["O", 0.6961, 0.5615, 0.0441], ["Ca", 0.0785, 0.6413, 0.8473], ["Ca", 0.6727, 0.315, 0.7526], ["O", 0.4972, 0.8667, 0.3318], ["O", 0.3037, 0.2592, 0.7973], ["Ge", 0.8621, 0.2991, 0.489], ["O", 0.3547, 0.6812, 0.089], ["Ca", 0.5895, 0.8687, 0.99], ["O", 0.0776, 0.5965, 0.268], ["Ca", 0.6087, 0.1804, 0.1185], ["Ca", 0.9441, 0.6198, 0.3924], ["Ca", 0.7062, 0.7715, 0.3357], ["Ca", 0.3854, 0.2999, 0.6311], ["O", 0.7102, 0.9658, 0.3305], ["O", 0.6294, 0.7118, 0.4828], ["O", 0.7047, 0.3257, 0.1966], ["O", 0.9806, 0.7807, 0.7724], ["Ca", 0.9027, 0.9679, 0.3783], ["Ge", 0.4378, 0.5087, 0.3675], ["O", 0.9775, 0.2725, 0.572], ["Ca", 0.2136, 0.4087, 0.9172], ["Ca", 0.7464, 0.379, 0.0153], ["Ge", 0.8942, 0.8898, 0.8177]]}, "run_times": ["r²SCAN and HSE06 on the channel's crystal in our DFT code (8 atoms): 40 s on 16 vCPUs (AMD EPYC).", "melt and quench of the insulator on the channel with PET-MAD, 10 runs (236 atoms): 780 to 1,781 s each on 16 vCPUs (AMD EPYC, Intel Xeon).", "r²SCAN relaxation of the stack in our DFT code, 10 runs (236 atoms): 218 to 435 s each on 16 vCPUs (AMD EPYC, Intel Xeon).", "melt, quench and vibrations of the glass with PET-MAD, on its energy's gradient, 6 runs (110 atoms): 3,558 to 3,874 s each on 4 vCPUs (AMD EPYC).", "r²SCAN relaxation of the glass in our DFT code, 6 runs (110 atoms): 79 to 271 s each on 16 vCPUs (AMD EPYC).", "levels of the glass in our DFT code, once with HSE06 and twice with dielectric-dependent PBE0, 6 runs (110 atoms): 296 to 1,236 s each on 16 vCPUs (AMD EPYC, Intel Xeon)."]}